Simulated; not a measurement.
{"material": "amorphous La₀.₉Ca₀.₁O₁.₂₄N₀.₁₄ on GaN", "family": "amorphous insulators on GaN and silicon carbide", "design": {"channel": "GaN", "host": "La", "guest": "Ca", "share": 0.1, "nitrogen": 0.1}, "what": "one periodic stack of amorphous La₀.₉Ca₀.₁O₁.₂₄N₀.₁₄ and GaN(0001), with two interfaces", "formula": "Ca4Ga120La36H18N126O58", "method": "Quenched from the melt with the learned potential PET-MAD, and partly relaxed in r²SCAN with the channel's inner planes held. The barriers use this stack's line-up, HSE06 edges for the channel, and dielectric-dependent PBE0 edges for the vibrating glass. The channel is two mirrored halves, whose backs are capped with hydrogen and face each other across a gap.", "check_against_measurements": {"summary": "Barriers for holes were compared with 18 photoemission values from three groups, mostly of simple oxides on GaN. A change of insulator within one group's values was 0.63 eV off, against 1.03 eV for predicting no change, but among the metal oxides alone it was hardly better than predicting no change. Barriers for electrons failed the same check (1.6 eV off, no better than no change), and oxynitrides, the interface's own dipole and the other properties are unchecked.", "properties": {"barrier for holes": {"bar": "missed, with an error in a change of 0.63 eV, where 0.5 was allowed and predicting no change gives 1.03", "least_change_taken_as_resolved": "0.65 eV"}}, "failed": {"barrier for electrons": "an error in a change of 1.63 eV, against a bar of 0.50 and 1.60 for predicting no change"}}, "known_limit": "Against 12 measured cases on GaN and SiC, ten of this method's conduction edges were within about 0.8 eV, as often high as low. MgO's was about 3 eV too low, and that of an oxide of Al and Ti 1.5 eV too high. So a change in the barrier for electrons between insulators was no better than predicting none.", "caveats": ["By our own rule, a cell is partly crystallised if its cations' strongest Bragg peak is over half a perfect crystal's. Glassy ones have 0.15 to 0.4 of it, and some lie between.", "The hybrid's gaps of these glasses can miss those of real films by about 2 eV either way. Silica's is 9.9 eV against a measured 8.9 (Afanas'ev and Stesmans, 2000), and MgO's barriers on GaN are 2.3 eV for holes and 0.1 for electrons, against a measured 1.2 and 2.8 (Supardan and colleagues, 2019)."], "against_photoemission": "This very pair wasn't compared. In the check's La₂O₃ on GaN, the barrier for holes is 0.97 eV below one group's measured value. Nitrogen moves the valence edge, and this design may miss by another amount.", "quench_ps": 13.8, "partly_crystallised": false, "strongest_bragg_peak_of_the_cations": 0.477, "barriers_ev": {"electrons": 0.807, "holes": -0.371}, "r2scan_gap_at_one_k_point_ev": 1.445, "largest_force_left_ev_angstrom": 0.135, "structure_from_learned_potential": {"lattice_angstrom": [[9.567, 5.524, 0.0], [-9.567, 5.524, 0.0], [0.0, 0.0, 49.488]], "sites_fractional": [["Ga", 0.0038, 0.5199, 0.5634], ["Ga", 0.1514, 0.8107, 0.5654], ["Ga", 0.0021, 0.0022, 0.5677], ["Ga", 0.1656, 0.3468, 0.5718], ["Ga", 0.3455, 0.6887, 0.569], ["Ga", 0.3285, 0.1616, 0.5676], ["Ga", 0.4982, 0.4971, 0.5705], ["Ga", 0.6727, 0.8307, 0.559], ["Ga", 0.4784, 0.9726, 0.5673], ["Ga", 0.6578, 0.3246, 0.5663], ["Ga", 0.854, 0.6627, 0.5684], ["Ga", 0.8296, 0.1686, 0.5669], ["N", 0.1775, 0.6664, 0.5508], ["N", 0.3213, 0.9901, 0.5542], ["N", 0.1659, 0.1761, 0.5562], ["N", 0.336, 0.5098, 0.5574], ["N", 0.5101, 0.8314, 0.5501], ["N", 0.494, 0.3306, 0.5546], ["N", 0.6758, 0.662, 0.5571], ["N", 0.8369, 0.0043, 0.5542], ["N", 0.6525, 0.1524, 0.5553], ["N", 0.8226, 0.4889, 0.5518], ["N", 0.9992, 0.838, 0.5527], ["N", 0.9976, 0.3406, 0.5555], ["Ga", 0.169, 0.6672, 0.5127], ["Ga", 0.3317, 0.999, 0.5147], ["Ga", 0.1672, 0.169, 0.5158], ["Ga", 0.3332, 0.5018, 0.5165], ["Ga", 0.4991, 0.833, 0.5122], ["Ga", 0.499, 0.3329, 0.515], ["Ga", 0.6675, 0.6627, 0.5148], ["Ga", 0.8358, 0.0024, 0.5138], ["Ga", 0.6643, 0.1643, 0.5151], ["Ga", 0.8315, 0.4984, 0.5134], ["Ga", 0.0, 0.8343, 0.514], ["Ga", 0.001, 0.3347, 0.5152], ["N", 0.0, 0.5, 0.5015], ["N", 0.1667, 0.8333, 0.5015], ["N", 0.0, 0.0, 0.5015], ["N", 0.1667, 0.3333, 0.5015], ["N", 0.3333, 0.6667, 0.5015], ["N", 0.3333, 0.1667, 0.5015], ["N", 0.5, 0.5, 0.5015], ["N", 0.6667, 0.8333, 0.5015], ["N", 0.5, 0.0, 0.5015], ["N", 0.6667, 0.3333, 0.5015], ["N", 0.8333, 0.6667, 0.5015], ["N", 0.8333, 0.1667, 0.5015], ["Ga", 0.0, 0.5, 0.462], ["Ga", 0.1667, 0.8333, 0.462], ["Ga", 0.0, 0.0, 0.462], ["Ga", 0.1667, 0.3333, 0.462], ["Ga", 0.3333, 0.6667, 0.462], ["Ga", 0.3333, 0.1667, 0.462], ["Ga", 0.5, 0.5, 0.462], ["Ga", 0.6667, 0.8333, 0.462], ["Ga", 0.5, 0.0, 0.462], ["Ga", 0.6667, 0.3333, 0.462], ["Ga", 0.8333, 0.6667, 0.462], ["Ga", 0.8333, 0.1667, 0.462], ["N", 0.1667, 0.6667, 0.4491], ["N", 0.3333, 1.0, 0.4491], ["N", 0.1667, 0.1667, 0.4491], ["N", 0.3333, 0.5, 0.4491], ["N", 0.5, 0.8333, 0.4491], ["N", 0.5, 0.3333, 0.4491], ["N", 0.6667, 0.6667, 0.4491], ["N", 0.8333, 1.0, 0.4491], ["N", 0.6667, 0.1667, 0.4491], ["N", 0.8333, 0.5, 0.4491], ["N", 0.0, 0.8333, 0.4491], ["N", 1.0, 0.3333, 0.4491], ["Ga", 0.1667, 0.6667, 0.4095], ["Ga", 0.3333, 1.0, 0.4095], ["Ga", 0.1667, 0.1667, 0.4095], ["Ga", 0.3333, 0.5, 0.4095], ["Ga", 0.5, 0.8333, 0.4095], ["Ga", 0.5, 0.3333, 0.4095], ["Ga", 0.6667, 0.6667, 0.4095], ["Ga", 0.8333, 1.0, 0.4095], ["Ga", 0.6667, 0.1667, 0.4095], ["Ga", 0.8333, 0.5, 0.4095], ["Ga", 0.0, 0.8333, 0.4095], ["Ga", 1.0, 0.3333, 0.4095], ["N", 0.0, 0.5, 0.3966], ["N", 0.1667, 0.8333, 0.3966], ["N", 0.0, 0.0, 0.3966], ["N", 0.1667, 0.3333, 0.3966], ["N", 0.3333, 0.6667, 0.3966], ["N", 0.3333, 0.1667, 0.3966], ["N", 0.5, 0.5, 0.3966], ["N", 0.6667, 0.8333, 0.3966], ["N", 0.5, 0.0, 0.3966], ["N", 0.6667, 0.3333, 0.3966], ["N", 0.8333, 0.6667, 0.3966], ["N", 0.8333, 0.1667, 0.3966], ["Ga", 0.0, 0.5, 0.357], ["Ga", 0.1667, 0.8333, 0.357], ["Ga", 0.0, 0.0, 0.357], ["Ga", 0.1667, 0.3333, 0.357], ["Ga", 0.3333, 0.6667, 0.357], ["Ga", 0.3333, 0.1667, 0.357], ["Ga", 0.5, 0.5, 0.357], ["Ga", 0.6667, 0.8333, 0.357], ["Ga", 0.5, 0.0, 0.357], ["Ga", 0.6667, 0.3333, 0.357], ["Ga", 0.8333, 0.6667, 0.357], ["Ga", 0.8333, 0.1667, 0.357], ["N", 0.1667, 0.6667, 0.3441], ["N", 0.3333, 1.0, 0.3441], ["N", 0.1667, 0.1667, 0.3441], ["N", 0.3333, 0.5, 0.3441], ["N", 0.5, 0.8333, 0.3441], ["N", 0.5, 0.3333, 0.3441], ["N", 0.6667, 0.6667, 0.3441], ["N", 0.8333, 1.0, 0.3441], ["N", 0.6667, 0.1667, 0.3441], ["N", 0.8333, 0.5, 0.3441], ["N", 0.0, 0.8333, 0.3441], ["N", 1.0, 0.3333, 0.3441], ["H", 0.3333, 1.0, 0.3235], ["H", 0.1667, 0.1667, 0.3235], ["H", 0.3333, 0.5, 0.3235], ["H", 0.5, 0.8333, 0.3235], ["H", 0.6667, 0.6667, 0.3235], ["H", 0.6667, 0.1667, 0.3235], ["H", 0.8333, 0.5, 0.3235], ["H", 0.0, 0.8333, 0.3235], ["H", 1.0, 0.3333, 0.3235], ["Ga", 0.0044, 0.4985, 0.0081], ["Ga", 0.1595, 0.828, 0.9984], ["Ga", 0.9969, 0.999, 0.9985], ["Ga", 0.177, 0.3361, 0.9976], ["Ga", 0.3347, 0.6676, 0.0001], ["Ga", 0.3352, 0.1575, 0.9933], ["Ga", 0.4994, 0.4925, 0.0005], ["Ga", 0.6635, 0.8257, 0.0007], ["Ga", 0.517, 0.0054, 0.0001], ["Ga", 0.6664, 0.3375, 0.9984], ["Ga", 0.8345, 0.6709, 0.0105], ["Ga", 0.8397, 0.172, 0.9988], ["N", 0.1675, 0.668, 0.0136], ["N", 0.3359, 0.9926, 0.0105], ["N", 0.1692, 0.1638, 0.0103], ["N", 0.3373, 0.5024, 0.0131], ["N", 0.5017, 0.8325, 0.0136], ["N", 0.4968, 0.3242, 0.0123], ["N", 0.664, 0.6609, 0.0149], ["N", 0.8308, 0.9999, 0.0121], ["N", 0.6768, 0.1775, 0.0128], ["N", 0.837, 0.5021, 0.0133], ["N", 0.0026, 0.8376, 0.0142], ["N", 0.0073, 0.3333, 0.0131], ["Ga", 0.1696, 0.6697, 0.0534], ["Ga", 0.3346, 0.0007, 0.0508], ["Ga", 0.1687, 0.1668, 0.0507], ["Ga", 0.3333, 0.5, 0.0522], ["Ga", 0.5, 0.8337, 0.0526], ["Ga", 0.4982, 0.3305, 0.0516], ["Ga", 0.6628, 0.6659, 0.0542], ["Ga", 0.8332, 0.0, 0.0519], ["Ga", 0.668, 0.1678, 0.0522], ["Ga", 0.8317, 0.4972, 0.0544], ["Ga", 0.0041, 0.8377, 0.0538], ["Ga", 0.0012, 0.3302, 0.0532], ["N", 0.0, 0.5, 0.0654], ["N", 0.1667, 0.8333, 0.0654], ["N", 0.0, 0.0, 0.0654], ["N", 0.1667, 0.3333, 0.0654], ["N", 0.3333, 0.6667, 0.0654], ["N", 0.3333, 0.1667, 0.0654], ["N", 0.5, 0.5, 0.0654], ["N", 0.6667, 0.8333, 0.0654], ["N", 0.5, 0.0, 0.0654], ["N", 0.6667, 0.3333, 0.0654], ["N", 0.8333, 0.6667, 0.0654], ["N", 0.8333, 0.1667, 0.0654], ["Ga", 0.0, 0.5, 0.105], ["Ga", 0.1667, 0.8333, 0.105], ["Ga", 0.0, 0.0, 0.105], ["Ga", 0.1667, 0.3333, 0.105], ["Ga", 0.3333, 0.6667, 0.105], ["Ga", 0.3333, 0.1667, 0.105], ["Ga", 0.5, 0.5, 0.105], ["Ga", 0.6667, 0.8333, 0.105], ["Ga", 0.5, 0.0, 0.105], ["Ga", 0.6667, 0.3333, 0.105], ["Ga", 0.8333, 0.6667, 0.105], ["Ga", 0.8333, 0.1667, 0.105], ["N", 0.1667, 0.6667, 0.1179], ["N", 0.3333, 1.0, 0.1179], ["N", 0.1667, 0.1667, 0.1179], ["N", 0.3333, 0.5, 0.1179], ["N", 0.5, 0.8333, 0.1179], ["N", 0.5, 0.3333, 0.1179], ["N", 0.6667, 0.6667, 0.1179], ["N", 0.8333, 1.0, 0.1179], ["N", 0.6667, 0.1667, 0.1179], ["N", 0.8333, 0.5, 0.1179], ["N", 0.0, 0.8333, 0.1179], ["N", 1.0, 0.3333, 0.1179], ["Ga", 0.1667, 0.6667, 0.1574], ["Ga", 0.3333, 1.0, 0.1574], ["Ga", 0.1667, 0.1667, 0.1574], ["Ga", 0.3333, 0.5, 0.1574], ["Ga", 0.5, 0.8333, 0.1574], ["Ga", 0.5, 0.3333, 0.1574], ["Ga", 0.6667, 0.6667, 0.1574], ["Ga", 0.8333, 1.0, 0.1574], ["Ga", 0.6667, 0.1667, 0.1574], ["Ga", 0.8333, 0.5, 0.1574], ["Ga", 0.0, 0.8333, 0.1574], ["Ga", 1.0, 0.3333, 0.1574], ["N", 0.0, 0.5, 0.1704], ["N", 0.1667, 0.8333, 0.1704], ["N", 0.0, 0.0, 0.1704], ["N", 0.1667, 0.3333, 0.1704], ["N", 0.3333, 0.6667, 0.1704], ["N", 0.3333, 0.1667, 0.1704], ["N", 0.5, 0.5, 0.1704], ["N", 0.6667, 0.8333, 0.1704], ["N", 0.5, 0.0, 0.1704], ["N", 0.6667, 0.3333, 0.1704], ["N", 0.8333, 0.6667, 0.1704], ["N", 0.8333, 0.1667, 0.1704], ["Ga", 0.0, 0.5, 0.2099], ["Ga", 0.1667, 0.8333, 0.2099], ["Ga", 0.0, 0.0, 0.2099], ["Ga", 0.1667, 0.3333, 0.2099], ["Ga", 0.3333, 0.6667, 0.2099], ["Ga", 0.3333, 0.1667, 0.2099], ["Ga", 0.5, 0.5, 0.2099], ["Ga", 0.6667, 0.8333, 0.2099], ["Ga", 0.5, 0.0, 0.2099], ["Ga", 0.6667, 0.3333, 0.2099], ["Ga", 0.8333, 0.6667, 0.2099], ["Ga", 0.8333, 0.1667, 0.2099], ["N", 0.1667, 0.6667, 0.2229], ["N", 0.3333, 1.0, 0.2229], ["N", 0.1667, 0.1667, 0.2229], ["N", 0.3333, 0.5, 0.2229], ["N", 0.5, 0.8333, 0.2229], ["N", 0.5, 0.3333, 0.2229], ["N", 0.6667, 0.6667, 0.2229], ["N", 0.8333, 1.0, 0.2229], ["N", 0.6667, 0.1667, 0.2229], ["N", 0.8333, 0.5, 0.2229], ["N", 0.0, 0.8333, 0.2229], ["N", 1.0, 0.3333, 0.2229], ["H", 0.3333, 1.0, 0.2435], ["H", 0.1667, 0.1667, 0.2435], ["H", 0.3333, 0.5, 0.2435], ["H", 0.5, 0.8333, 0.2435], ["H", 0.6667, 0.6667, 0.2435], ["H", 0.6667, 0.1667, 0.2435], ["H", 0.8333, 0.5, 0.2435], ["H", 0.0, 0.8333, 0.2435], ["H", 1.0, 0.3333, 0.2435], ["N", 0.2975, 0.8763, 0.8993], ["La", 0.4888, 0.302, 0.6343], ["O", 0.949, 0.4956, 0.9194], ["O", 0.1092, 0.7925, 0.962], ["La", 0.2687, 0.5399, 0.7268], ["O", 0.8056, 0.1605, 0.9039], ["O", 0.476, 0.4634, 0.6639], ["O", 0.4881, 0.4838, 0.6073], ["O", 0.5021, 0.2492, 0.7021], ["O", 0.7009, 0.385, 0.9622], ["N", 0.9998, 0.655, 0.5931], ["N", 0.8582, 0.7501, 0.7], ["O", 0.7598, 0.9044, 0.7434], ["La", 0.9389, 0.6723, 0.8132], ["La", 0.6144, 0.0031, 0.6262], ["La", 0.5721, 0.9384, 0.7547], ["O", 0.7068, 0.6671, 0.7979], ["O", 0.1973, 0.3664, 0.9615], ["La", 0.7748, 0.7073, 0.7465], ["N", 0.3977, 0.8344, 0.598], ["O", 0.1445, 0.8124, 0.665], ["La", 0.787, 0.707, 0.8774], ["O", 0.5079, 0.0856, 0.6538], ["O", 0.1414, 0.3653, 0.6092], ["Ca", 0.5989, 0.4771, 0.7004], ["O", 0.9412, 0.668, 0.7647], ["La", 0.4976, 0.9032, 0.8774], ["O", 0.6781, 0.5851, 0.9148], ["O", 0.3153, 0.6921, 0.8576], ["O", 0.5763, 0.019, 0.9641], ["O", 0.9598, 0.9575, 0.9623], ["La", 0.0153, 0.1575, 0.6347], ["O", 0.5204, 0.5175, 0.7414], ["La", 0.4789, 0.3321, 0.9288], ["La", 0.7519, 0.9176, 0.6902], ["N", 0.7999, 0.1888, 0.8387], ["O", 0.5663, 0.8173, 0.654], ["La", 0.405, 0.5892, 0.6417], ["La", 0.1076, 0.6696, 0.8861], ["Ca", 0.6229, 0.1339, 0.8057], ["O", 0.5444, 0.841, 0.9157], ["O", 0.3774, 0.256, 0.7903], ["O", 0.0906, 0.3593, 0.7502], ["La", 0.3899, 0.1766, 0.7441], ["La", 0.152, 0.0637, 0.809], ["O", 0.5481, 0.8945, 0.8055], ["La", 0.3713, 0.8649, 0.6821], ["La", 0.9231, 0.4368, 0.7547], ["O", 0.3233, 0.6829, 0.9634], ["La", 0.1624, 0.9227, 0.6241], ["O", 0.8842, 0.5782, 0.8578], ["O", 0.6745, 0.333, 0.6038], ["O", 0.3063, 0.626, 0.6829], ["O", 0.3326, 0.1372, 0.6044], ["La", 0.7597, 0.8931, 0.8153], ["O", 0.1438, 0.0307, 0.75], ["O", 0.787, 0.2086, 0.7743], ["Ca", 0.9803, 0.1152, 0.7476], ["O", 0.5102, 0.4841, 0.9642], ["La", 0.8027, 0.34, 0.8764], ["O", 0.9518, 0.8761, 0.8339], ["O", 0.9743, 0.0837, 0.7011], ["La", 0.3015, 0.7104, 0.8098], ["La", 0.2713, 0.4475, 0.8622], ["O", 0.5902, 0.9852, 0.7078], ["O", 0.0633, 0.4061, 0.8775], ["O", 0.0437, 0.5308, 0.8007], ["La", 0.6826, 0.2183, 0.6895], ["O", 0.6034, 0.2598, 0.9019], ["La", 0.8919, 0.4106, 0.6194], ["O", 0.3127, 0.508, 0.8132], ["O", 0.7893, 0.4319, 0.7173], ["O", 0.1578, 0.0788, 0.6535], ["O", 0.9642, 0.0741, 0.7933], ["O", 0.8078, 0.4199, 0.6588], ["La", 0.1257, 0.9917, 0.9308], ["O", 0.8734, 0.1982, 0.9617], ["La", 0.102, 0.9762, 0.6964], ["La", 0.0577, 0.3354, 0.9279], ["O", 0.9702, 0.7734, 0.9058], ["O", 0.651, 0.7836, 0.9648], ["O", 0.023, 0.1104, 0.9114], ["O", 0.2878, 0.9448, 0.7161], ["O", 0.8021, 0.107, 0.6586], ["La", 0.1844, 0.8186, 0.7548], ["O", 0.7195, 0.8718, 0.8627], ["O", 0.1256, 0.2224, 0.8404], ["O", 0.1745, 0.8466, 0.8036], ["N", 0.3386, 0.1256, 0.9556], ["La", 0.4573, 0.6194, 0.938], ["O", 0.3522, 0.7254, 0.7585], ["O", 0.103, 0.6125, 0.725], ["O", 0.8332, 0.1749, 0.6042], ["Ca", 0.6997, 0.2163, 0.9393], ["La", 0.9945, 0.2965, 0.809], ["La", 0.9596, 0.6106, 0.6885], ["O", 0.3394, 0.4289, 0.9048], ["La", 0.3554, 0.8921, 0.9446], ["O", 0.9969, 0.9853, 0.605], ["La", 0.9243, 0.1039, 0.87], ["La", 0.8607, 0.6118, 0.9434], ["O", 0.4546, 0.0492, 0.7677], ["La", 0.7752, 0.9762, 0.9398], ["La", 0.4709, 0.4858, 0.7888]]}, "structure_after_r2scan": {"lattice_angstrom": [[9.567, 5.524, 0.0], [-9.567, 5.524, 0.0], [0.0, 0.0, 49.488]], "sites_fractional": [["Ga", 0.0015, 0.5172, 0.5657], ["Ga", 0.1486, 0.8093, 0.5657], ["Ga", 1.0, 0.0026, 0.5679], ["Ga", 0.1661, 0.3457, 0.5712], ["Ga", 0.3452, 0.6871, 0.569], ["Ga", 0.3278, 0.1609, 0.5672], ["Ga", 0.4979, 0.4983, 0.5702], ["Ga", 0.6709, 0.8309, 0.5597], ["Ga", 0.4787, 0.9708, 0.5672], ["Ga", 0.6556, 0.3226, 0.5666], ["Ga", 0.8524, 0.6621, 0.5688], ["Ga", 0.8295, 0.1692, 0.5671], ["N", 0.1748, 0.6642, 0.5516], ["N", 0.3206, 0.9878, 0.5545], ["N", 0.1648, 0.1746, 0.5558], ["N", 0.3354, 0.5087, 0.5568], ["N", 0.5081, 0.8297, 0.5498], ["N", 0.4936, 0.3308, 0.5546], ["N", 0.6753, 0.6629, 0.5569], ["N", 0.8353, 0.0039, 0.5542], ["N", 0.652, 0.1519, 0.5552], ["N", 0.8219, 0.4875, 0.5526], ["N", 0.998, 0.838, 0.553], ["N", 0.9978, 0.3404, 0.5556], ["Ga", 0.1683, 0.6665, 0.5134], ["Ga", 0.3314, 0.9985, 0.5149], ["Ga", 0.1668, 0.1689, 0.5158], ["Ga", 0.333, 0.5017, 0.5164], ["Ga", 0.4991, 0.8328, 0.5122], ["Ga", 0.4991, 0.3332, 0.5151], ["Ga", 0.6677, 0.6631, 0.5151], ["Ga", 0.8355, 0.0023, 0.514], ["Ga", 0.6641, 0.1642, 0.5153], ["Ga", 0.8317, 0.4981, 0.514], ["Ga", 0.9999, 0.8344, 0.5142], ["Ga", 0.0011, 0.3354, 0.5155], ["N", 0.0, 0.5, 0.5015], ["N", 0.1667, 0.8333, 0.5015], ["N", 0.0, 0.0, 0.5015], ["N", 0.1667, 0.3333, 0.5015], ["N", 0.3333, 0.6667, 0.5015], ["N", 0.3333, 0.1667, 0.5015], ["N", 0.5, 0.5, 0.5015], ["N", 0.6667, 0.8333, 0.5015], ["N", 0.5, 0.0, 0.5015], ["N", 0.6667, 0.3333, 0.5015], ["N", 0.8333, 0.6667, 0.5015], ["N", 0.8333, 0.1667, 0.5015], ["Ga", 0.0, 0.5, 0.462], ["Ga", 0.1667, 0.8333, 0.462], ["Ga", 0.0, 0.0, 0.462], ["Ga", 0.1667, 0.3333, 0.462], ["Ga", 0.3333, 0.6667, 0.462], ["Ga", 0.3333, 0.1667, 0.462], ["Ga", 0.5, 0.5, 0.462], ["Ga", 0.6667, 0.8333, 0.462], ["Ga", 0.5, 0.0, 0.462], ["Ga", 0.6667, 0.3333, 0.462], ["Ga", 0.8333, 0.6667, 0.462], ["Ga", 0.8333, 0.1667, 0.462], ["N", 0.1667, 0.6667, 0.4491], ["N", 0.3333, 1.0, 0.4491], ["N", 0.1667, 0.1667, 0.4491], ["N", 0.3333, 0.5, 0.4491], ["N", 0.5, 0.8333, 0.4491], ["N", 0.5, 0.3333, 0.4491], ["N", 0.6667, 0.6667, 0.4491], ["N", 0.8333, 1.0, 0.4491], ["N", 0.6667, 0.1667, 0.4491], ["N", 0.8333, 0.5, 0.4491], ["N", 0.0, 0.8333, 0.4491], ["N", 1.0, 0.3333, 0.4491], ["Ga", 0.1667, 0.6667, 0.4095], ["Ga", 0.3333, 1.0, 0.4095], ["Ga", 0.1667, 0.1667, 0.4095], ["Ga", 0.3333, 0.5, 0.4095], ["Ga", 0.5, 0.8333, 0.4095], ["Ga", 0.5, 0.3333, 0.4095], ["Ga", 0.6667, 0.6667, 0.4095], ["Ga", 0.8333, 1.0, 0.4095], ["Ga", 0.6667, 0.1667, 0.4095], ["Ga", 0.8333, 0.5, 0.4095], ["Ga", 0.0, 0.8333, 0.4095], ["Ga", 1.0, 0.3333, 0.4095], ["N", 0.0, 0.5, 0.3966], ["N", 0.1667, 0.8333, 0.3966], ["N", 0.0, 0.0, 0.3966], ["N", 0.1667, 0.3333, 0.3966], ["N", 0.3333, 0.6667, 0.3966], ["N", 0.3333, 0.1667, 0.3966], ["N", 0.5, 0.5, 0.3966], ["N", 0.6667, 0.8333, 0.3966], ["N", 0.5, 0.0, 0.3966], ["N", 0.6667, 0.3333, 0.3966], ["N", 0.8333, 0.6667, 0.3966], ["N", 0.8333, 0.1667, 0.3966], ["Ga", 0.0, 0.5, 0.357], ["Ga", 0.1667, 0.8333, 0.357], ["Ga", 0.0, 0.0, 0.357], ["Ga", 0.1667, 0.3333, 0.357], ["Ga", 0.3333, 0.6667, 0.357], ["Ga", 0.3333, 0.1667, 0.357], ["Ga", 0.5, 0.5, 0.357], ["Ga", 0.6667, 0.8333, 0.357], ["Ga", 0.5, 0.0, 0.357], ["Ga", 0.6667, 0.3333, 0.357], ["Ga", 0.8333, 0.6667, 0.357], ["Ga", 0.8333, 0.1667, 0.357], ["N", 0.1667, 0.6667, 0.3441], ["N", 0.3333, 1.0, 0.3441], ["N", 0.1667, 0.1667, 0.3441], ["N", 0.3333, 0.5, 0.3441], ["N", 0.5, 0.8333, 0.3441], ["N", 0.5, 0.3333, 0.3441], ["N", 0.6667, 0.6667, 0.3441], ["N", 0.8333, 1.0, 0.3441], ["N", 0.6667, 0.1667, 0.3441], ["N", 0.8333, 0.5, 0.3441], ["N", 0.0, 0.8333, 0.3441], ["N", 1.0, 0.3333, 0.3441], ["H", 0.3333, 1.0, 0.3235], ["H", 0.1667, 0.1667, 0.3235], ["H", 0.3333, 0.5, 0.3235], ["H", 0.5, 0.8333, 0.3235], ["H", 0.6667, 0.6667, 0.3235], ["H", 0.6667, 0.1667, 0.3235], ["H", 0.8333, 0.5, 0.3235], ["H", 0.0, 0.8333, 0.3235], ["H", 1.0, 0.3333, 0.3235], ["Ga", 0.0047, 0.5007, 0.0072], ["Ga", 0.159, 0.8298, 0.9981], ["Ga", 0.9965, 0.0015, 0.9983], ["Ga", 0.1749, 0.3379, 0.9975], ["Ga", 0.335, 0.6698, 0.9998], ["Ga", 0.3342, 0.1599, 0.9931], ["Ga", 0.498, 0.4946, 0.0001], ["Ga", 0.6642, 0.8294, 0.0002], ["Ga", 0.5155, 0.0075, 0.9998], ["Ga", 0.6656, 0.3397, 0.9986], ["Ga", 0.8348, 0.6726, 0.0097], ["Ga", 0.8383, 0.1739, 0.9984], ["N", 0.1677, 0.6698, 0.0135], ["N", 0.3351, 0.9946, 0.0105], ["N", 0.1687, 0.1662, 0.0105], ["N", 0.3363, 0.5042, 0.0131], ["N", 0.5022, 0.8351, 0.0135], ["N", 0.4963, 0.3269, 0.0124], ["N", 0.6642, 0.6633, 0.0145], ["N", 0.8309, 0.0026, 0.0122], ["N", 0.6758, 0.1792, 0.0129], ["N", 0.8371, 0.5039, 0.0136], ["N", 0.002, 0.8395, 0.0141], ["N", 0.0056, 0.3348, 0.0132], ["Ga", 0.1695, 0.6697, 0.053], ["Ga", 0.3344, 0.0008, 0.0505], ["Ga", 0.1686, 0.1671, 0.0504], ["Ga", 0.3331, 0.5002, 0.052], ["Ga", 0.5001, 0.834, 0.0523], ["Ga", 0.4979, 0.3308, 0.0514], ["Ga", 0.6629, 0.6661, 0.0537], ["Ga", 0.8332, 0.0006, 0.0516], ["Ga", 0.6679, 0.1681, 0.052], ["Ga", 0.8319, 0.4977, 0.0541], ["Ga", 0.0038, 0.8378, 0.0535], ["Ga", 0.001, 0.3306, 0.0528], ["N", 0.0, 0.5, 0.0654], ["N", 0.1667, 0.8333, 0.0654], ["N", 0.0, 0.0, 0.0654], ["N", 0.1667, 0.3333, 0.0654], ["N", 0.3333, 0.6667, 0.0654], ["N", 0.3333, 0.1667, 0.0654], ["N", 0.5, 0.5, 0.0654], ["N", 0.6667, 0.8333, 0.0654], ["N", 0.5, 0.0, 0.0654], ["N", 0.6667, 0.3333, 0.0654], ["N", 0.8333, 0.6667, 0.0654], ["N", 0.8333, 0.1667, 0.0654], ["Ga", 0.0, 0.5, 0.105], ["Ga", 0.1667, 0.8333, 0.105], ["Ga", 0.0, 0.0, 0.105], ["Ga", 0.1667, 0.3333, 0.105], ["Ga", 0.3333, 0.6667, 0.105], ["Ga", 0.3333, 0.1667, 0.105], ["Ga", 0.5, 0.5, 0.105], ["Ga", 0.6667, 0.8333, 0.105], ["Ga", 0.5, 0.0, 0.105], ["Ga", 0.6667, 0.3333, 0.105], ["Ga", 0.8333, 0.6667, 0.105], ["Ga", 0.8333, 0.1667, 0.105], ["N", 0.1667, 0.6667, 0.1179], ["N", 0.3333, 1.0, 0.1179], ["N", 0.1667, 0.1667, 0.1179], ["N", 0.3333, 0.5, 0.1179], ["N", 0.5, 0.8333, 0.1179], ["N", 0.5, 0.3333, 0.1179], ["N", 0.6667, 0.6667, 0.1179], ["N", 0.8333, 1.0, 0.1179], ["N", 0.6667, 0.1667, 0.1179], ["N", 0.8333, 0.5, 0.1179], ["N", 0.0, 0.8333, 0.1179], ["N", 1.0, 0.3333, 0.1179], ["Ga", 0.1667, 0.6667, 0.1574], ["Ga", 0.3333, 1.0, 0.1574], ["Ga", 0.1667, 0.1667, 0.1574], ["Ga", 0.3333, 0.5, 0.1574], ["Ga", 0.5, 0.8333, 0.1574], ["Ga", 0.5, 0.3333, 0.1574], ["Ga", 0.6667, 0.6667, 0.1574], ["Ga", 0.8333, 1.0, 0.1574], ["Ga", 0.6667, 0.1667, 0.1574], ["Ga", 0.8333, 0.5, 0.1574], ["Ga", 0.0, 0.8333, 0.1574], ["Ga", 1.0, 0.3333, 0.1574], ["N", 0.0, 0.5, 0.1704], ["N", 0.1667, 0.8333, 0.1704], ["N", 0.0, 0.0, 0.1704], ["N", 0.1667, 0.3333, 0.1704], ["N", 0.3333, 0.6667, 0.1704], ["N", 0.3333, 0.1667, 0.1704], ["N", 0.5, 0.5, 0.1704], ["N", 0.6667, 0.8333, 0.1704], ["N", 0.5, 0.0, 0.1704], ["N", 0.6667, 0.3333, 0.1704], ["N", 0.8333, 0.6667, 0.1704], ["N", 0.8333, 0.1667, 0.1704], ["Ga", 0.0, 0.5, 0.2099], ["Ga", 0.1667, 0.8333, 0.2099], ["Ga", 0.0, 0.0, 0.2099], ["Ga", 0.1667, 0.3333, 0.2099], ["Ga", 0.3333, 0.6667, 0.2099], ["Ga", 0.3333, 0.1667, 0.2099], ["Ga", 0.5, 0.5, 0.2099], ["Ga", 0.6667, 0.8333, 0.2099], ["Ga", 0.5, 0.0, 0.2099], ["Ga", 0.6667, 0.3333, 0.2099], ["Ga", 0.8333, 0.6667, 0.2099], ["Ga", 0.8333, 0.1667, 0.2099], ["N", 0.1667, 0.6667, 0.2229], ["N", 0.3333, 1.0, 0.2229], ["N", 0.1667, 0.1667, 0.2229], ["N", 0.3333, 0.5, 0.2229], ["N", 0.5, 0.8333, 0.2229], ["N", 0.5, 0.3333, 0.2229], ["N", 0.6667, 0.6667, 0.2229], ["N", 0.8333, 1.0, 0.2229], ["N", 0.6667, 0.1667, 0.2229], ["N", 0.8333, 0.5, 0.2229], ["N", 0.0, 0.8333, 0.2229], ["N", 1.0, 0.3333, 0.2229], ["H", 0.3333, 1.0, 0.2435], ["H", 0.1667, 0.1667, 0.2435], ["H", 0.3333, 0.5, 0.2435], ["H", 0.5, 0.8333, 0.2435], ["H", 0.6667, 0.6667, 0.2435], ["H", 0.6667, 0.1667, 0.2435], ["H", 0.8333, 0.5, 0.2435], ["H", 0.0, 0.8333, 0.2435], ["H", 1.0, 0.3333, 0.2435], ["N", 0.2895, 0.8881, 0.8991], ["La", 0.4719, 0.3092, 0.6347], ["O", 0.9441, 0.5021, 0.9188], ["O", 0.1072, 0.7947, 0.9621], ["La", 0.2395, 0.5419, 0.7265], ["O", 0.801, 0.1723, 0.9032], ["O", 0.4502, 0.4667, 0.6626], ["O", 0.4909, 0.4963, 0.6069], ["O", 0.457, 0.2467, 0.7031], ["O", 0.6993, 0.3919, 0.963], ["N", 0.9981, 0.6567, 0.5939], ["N", 0.8594, 0.7889, 0.7009], ["O", 0.743, 0.9168, 0.7429], ["La", 0.9116, 0.6779, 0.8122], ["La", 0.6044, 0.0204, 0.6269], ["La", 0.552, 0.9528, 0.7537], ["O", 0.6785, 0.6763, 0.7968], ["O", 0.186, 0.3684, 0.9617], ["La", 0.748, 0.7096, 0.7441], ["N", 0.4077, 0.8325, 0.5986], ["O", 0.1288, 0.8292, 0.6659], ["La", 0.7833, 0.7262, 0.8772], ["O", 0.4816, 0.0866, 0.6548], ["O", 0.1494, 0.3652, 0.6086], ["Ca", 0.5481, 0.4712, 0.701], ["O", 0.9125, 0.678, 0.764], ["La", 0.4942, 0.9148, 0.8762], ["O", 0.6674, 0.5989, 0.9142], ["O", 0.307, 0.7034, 0.8568], ["O", 0.573, 0.0273, 0.9641], ["O", 0.9595, 0.9635, 0.9623], ["La", 0.0149, 0.172, 0.6343], ["O", 0.4727, 0.5245, 0.7401], ["La", 0.4685, 0.3367, 0.9282], ["La", 0.752, 0.9453, 0.6911], ["N", 0.793, 0.2026, 0.8374], ["O", 0.5739, 0.8406, 0.6543], ["La", 0.4068, 0.6107, 0.6402], ["La", 0.1027, 0.6833, 0.8848], ["Ca", 0.6035, 0.1417, 0.8058], ["O", 0.5389, 0.854, 0.9158], ["O", 0.3699, 0.2784, 0.7917], ["O", 0.0591, 0.3632, 0.7523], ["La", 0.3778, 0.1819, 0.748], ["La", 0.1379, 0.0711, 0.8086], ["O", 0.5317, 0.9053, 0.8064], ["La", 0.354, 0.8684, 0.6826], ["La", 0.89, 0.4426, 0.7537], ["O", 0.3272, 0.6902, 0.9634], ["La", 0.1567, 0.9324, 0.6243], ["O", 0.8726, 0.5913, 0.8577], ["O", 0.6595, 0.3183, 0.6042], ["O", 0.2971, 0.6337, 0.6814], ["O", 0.3302, 0.1378, 0.6037], ["La", 0.744, 0.9063, 0.8137], ["O", 0.1364, 0.0485, 0.7522], ["O", 0.7273, 0.2054, 0.7679], ["Ca", 0.968, 0.1227, 0.7473], ["O", 0.5021, 0.4873, 0.964], ["La", 0.797, 0.3511, 0.8753], ["O", 0.9327, 0.8886, 0.8339], ["O", 0.9772, 0.1104, 0.6994], ["La", 0.2868, 0.732, 0.8091], ["La", 0.2638, 0.4592, 0.8612], ["O", 0.5775, 0.001, 0.7072], ["O", 0.0573, 0.4142, 0.8762], ["O", 0.0071, 0.5339, 0.798], ["La", 0.6502, 0.2302, 0.69], ["O", 0.6001, 0.2745, 0.9021], ["La", 0.861, 0.3957, 0.6248], ["O", 0.2707, 0.5128, 0.8119], ["O", 0.7484, 0.4632, 0.7183], ["O", 0.166, 0.1043, 0.6521], ["O", 0.9519, 0.0912, 0.7929], ["O", 0.7508, 0.4287, 0.6588], ["La", 0.1206, 0.9959, 0.9299], ["O", 0.8683, 0.2017, 0.9616], ["La", 0.1146, 0.0098, 0.6957], ["La", 0.0575, 0.3407, 0.9262], ["O", 0.964, 0.7824, 0.906], ["O", 0.6543, 0.7929, 0.9644], ["O", 0.0083, 0.1059, 0.9102], ["O", 0.2757, 0.9483, 0.7175], ["O", 0.7965, 0.1688, 0.6584], ["La", 0.1584, 0.8207, 0.7545], ["O", 0.7011, 0.8807, 0.8622], ["O", 0.121, 0.2343, 0.8398], ["O", 0.1458, 0.8465, 0.805], ["N", 0.336, 0.1312, 0.9556], ["La", 0.4619, 0.6312, 0.9367], ["O", 0.3289, 0.7269, 0.758], ["O", 0.0691, 0.612, 0.723], ["O", 0.8311, 0.174, 0.6041], ["Ca", 0.6966, 0.2255, 0.9386], ["La", 0.0016, 0.3214, 0.8074], ["La", 0.9245, 0.6294, 0.6878], ["O", 0.3208, 0.434, 0.9053], ["La", 0.3546, 0.898, 0.9438], ["O", 0.9923, 0.9912, 0.6053], ["La", 0.9139, 0.1137, 0.8677], ["La", 0.8539, 0.6157, 0.9418], ["O", 0.4067, 0.0289, 0.7723], ["La", 0.7754, 0.986, 0.9384], ["La", 0.441, 0.5039, 0.787]]}, "definitions": "The barrier for holes is the channel's valence edge less the insulator's, and that for electrons is the insulator's conduction edge less the channel's. By our own rule, the glass's valence edge passes over one filled level for every 20 anions, which in oxides usually puts it 0.2 to 0.7 eV under the highest, and with nitrogen can put it further. Its conduction edge passes over up to as many empty levels that are spread over fewer than ten atoms.", "run_times": ["r²SCAN and HSE06 on the channel's crystal (4 atoms): 11 s on 16 vCPUs (Intel Xeon).", "melt, quench and vibrations of the glass with PET-MAD, 6 runs (93 atoms): 1,504 to 1,628 s each on 4 vCPUs (AMD EPYC).", "r²SCAN relaxation of the glass in the DFT code, 6 runs (93 atoms): 312 to 1,517 s each on 16 vCPUs (Intel Xeon).", "levels of the glass in the DFT code, once with HSE06 and twice with dielectric-dependent PBE0, 6 runs (93 atoms): 301 to 491 s each on 16 vCPUs (AMD EPYC, Intel Xeon).", "melt and quench of the insulator on the channel with PET-MAD, 10 runs (272 atoms): 555 to 3,339 s each on 16 vCPUs (AMD EPYC, Intel Xeon).", "r²SCAN relaxation of the stack in the DFT code, 10 runs (362 atoms): 483 to 1,519 s each on 16 vCPUs (AMD EPYC, Intel Xeon)."]}